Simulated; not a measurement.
{"step": "cyclo[CCCH(O)CHCHCH]* → CCHCHCHCH(C)O*", "face": "Ru(10-11)", "about": "Part of a network of reactions for the thermal atomic layer deposition of Ru on itself. The slab was cut from the crystal at rev-vdW-DF2's lattice (a = 2.711, c = 4.276 Å), and is 6.5 Å thick, with its lowest 50% of atoms held. In rev-vdW-DF2 its surface energy is 10% above that of the lowest face that was tried, (0001). In rev-vdW-DF2's tests of this slab with Cl, CO and an adatom, a finer k-mesh than the energies' moved an energy of adsorption by up to 0.02 eV (1.0%), a wider cell (where the site was the same) by 0.008 eV (0.4%), and more held layers by 0.09 eV (4.8%), where the percentages are of those energies' mean size.", "method": "Plane-wave PAW DFT in our DFT code. rev-vdW-DF2 made the structures and vibrations, from starts that learned potentials proposed, and r²SCAN+rVV10, optB88-vdW and RPBE are single points on those structures. optB88-vdW is close kin to rev-vdW-DF2, so their agreement shows little, and RPBE has no dispersion, so it binds large fragments too weakly. A star marks what is adsorbed. Each fragment is alone in its cell on a clean face, where a film that grows is crowded and rough. Energies are electronic, with no zero-point energy unless they say so. The slab is Ru56, with its lowest 28 atoms held, in a cell of 0.93 nm² by 25 Å, with a dipole correction. Its k-mesh is 2×2 shifted for structures and 3×3 for energies, which are extrapolated from a Gaussian smearing of 0.2 eV. Each energy had a search for lower electronic states. rev-vdW-DF2's also tested for a magnet, and the other methods have spin only where it found one. Wavenumbers are with the slab held still, so by the reduced mass the stretch of a bond to one of its atoms is too low, by up to about half where that atom is much the lighter. Reactants and products are each at their lowest found, and apart, from runs that aren't among those timed here. Atoms count as bonded within 1.22 times the sum of their covalent radii plus 0.1 Å, and hollows of different stacking aren't told apart.", "search": "The learned potential PET-MAD began 18 scans and 40 guesses with the bonds half made, and refined the lowest, which it also tried at 24 other places. Another learned potential climbed from 32 copies of the lowest tops. DFT tried 3 of the lowest paths, and a lower one may exist. Moves between sites and conformers are taken to be faster than the step. One calculator jumped between all these structures, which is the likely cause of any warning on its trajectory's energy.", "known_errors": ["Against 15 barriers of small molecules on Ru, Rh, Ir and NiAl, derived from measurements (three are those of functionals that match molecular beams, one of them RPBE), the mean absolute error was 0.41 eV (46% of the mean size) in rev-vdW-DF2, 0.50 (55%) in r²SCAN+rVV10, 0.35 (39%) in optB88-vdW and 0.16 (18%) in RPBE. On average rev-vdW-DF2 put the 7 from the gas 0.56 eV (77%) too low, the 5 splittings on the surface 0.29 eV (31%) too low and the 3 recombinations 0.28 eV (22%) too high. In rev-vdW-DF2, 29 differences between them of over 0.2 eV (0.87 on average) were 58% off, and 86% had the right sign. So rev-vdW-DF2 missed our pass mark (0.2 eV and 25%, with differences under 50% off and 85% right in sign). RPBE met it. Trends between faces are barely tested. No measured case had a halogen, a precursor or a large ligand, or was on Mo or a silicide.", "A random 162 steps were searched again on PET-MAD alone, about three times as hard and from another seed. In rev-vdW-DF2 its top was over 0.1 eV lower (about 14% of a typical barrier) in 24, and that much higher in 11. Only 10 of the lower ones were converged saddles that lead to the products, and those were at most 0.5 eV lower.", "As a test of the program alone, VASP made r²SCAN+rVV10 single points on the same structures for 1099 steps of smaller fragments without spin. Its barriers differed from our DFT code's by a mean 0.004 eV (0.6% of their mean size), and by at most 0.03."], "outcome": "The top is a saddle that was converged on DFT's forces, with a negative curvature along its mode. DFT relaxations from its two sides gave the structures before and after it. Those could stop at 0.05 eV/Å, so either may be a shelf and no true minimum.", "top_above_the_reactants_eV": {"rev-vdW-DF2": 1.0, "r²SCAN+rVV10": 1.01, "optB88-vdW": 1.01, "RPBE": 0.97, "range": "0.04 eV, 4% of their mean size (0.01 eV without RPBE)"}, "reaction_energy_eV": {"rev-vdW-DF2": -0.26, "r²SCAN+rVV10": -0.34, "optB88-vdW": -0.14, "RPBE": -0.33, "range": "0.20 eV, 75% of their mean size (0.20 eV without RPBE)", "signs": "agree"}, "rates": {"about": "By transition-state theory, at kT/h over the highest in free energy of the top and the two sides, with no tunnelling, diffusion or count of equivalent paths. Where two fragments meet, a constant is per site, and is to be multiplied by both coverages. The adsorbate's atoms vibrate harmonically on a rigid slab, with imaginary modes and those under 50 cm⁻¹ raised to that, which understates the entropy of what is loosely bound.", "°C": [200, 300, 400], "forward": {"rev-vdW-DF2_zero_point_change_to_the_top_eV": -0.06, "rev-vdW-DF2_prefactor_over_the_top_at_300_°C_per_s": "1.1e+13", "log10_rate_constant_per_s": {"rev-vdW-DF2": [3.0, 4.8, 6.1], "r²SCAN+rVV10": [2.8, 4.7, 6.0], "optB88-vdW": [2.9, 4.7, 6.0], "RPBE": [3.4, 5.1, 6.3], "range": [0.6, 0.4, 0.3], "range_without_RPBE": [0.2, 0.1, 0.1]}}, "backward": {"rev-vdW-DF2_zero_point_change_to_the_top_eV": 0.01, "rev-vdW-DF2_prefactor_over_the_top_at_300_°C_per_s": "5.8e+12", "log10_rate_constant_per_s": {"rev-vdW-DF2": [-0.8, 1.6, 3.3], "r²SCAN+rVV10": [-1.8, 0.8, 2.6], "optB88-vdW": [0.4, 2.6, 4.1], "RPBE": [-1.2, 1.3, 3.0], "range": [2.2, 1.8, 1.5], "range_without_RPBE": [2.2, 1.8, 1.5]}}}, "in_rev-vdW-DF2": {"apart": {"cyclo[CCCH(O)CHCHCH]*": "O to 2 Ru; C to 2 Ru (×2); C to 1 Ru (×3)", "CCHCHCHCH(C)O*": "C to 4 Ru (×2); C to 1 Ru (×3); O to 1 Ru"}, "along_the_path": {"before": {"eV_against_the_top_on_the_structures_mesh": -1.01, "parting_C4–C5_Å": 1.44, "bonded": "O to 2 Ru; C to 2 Ru (×2); C to 1 Ru (×3)"}, "top": {"eV_against_the_top_on_the_structures_mesh": 0.0, "parting_C4–C5_Å": 2.02, "bonded": "O to 2 Ru; C to 2 Ru; C to 3 Ru; C to 1 Ru (×3)"}, "after": {"eV_against_the_top_on_the_structures_mesh": -0.34, "parting_C4–C5_Å": 2.66, "bonded": "O to 2 Ru; C to 2 Ru; C to 3 Ru; C to 1 Ru (×3)"}}, "at_the_top": {"bonds_to_the_slab_Å": {"O1–Ru(s)": [2.06, 2.17], "C4–Ru(s)": [1.98, 1.98], "C5–Ru(s)": [2.02, 2.1, 2.23], "C6–Ru(s)": [2.2], "C8–Ru(s)": [2.43], "C10–Ru(s)": [2.28]}, "own_bonds_Å": {"O1–C2": 1.46, "C2–C4": 1.51, "C5–C6": 1.43, "C6–C8": 1.45, "C2–C10": 1.54, "C8–C10": 1.42}, "bader_charge_e": -1.34, "bader_charges_e": {"O1": -0.93, "C2": 0.47, "C4": -0.36, "C5": -0.4, "C6": -0.1, "C8": -0.09, "C10": -0.12}, "work_function_eV": {"clean": 5.2, "with_it": 4.52}, "d_band_centre_of_the_bonded_atoms_when_clean_eV": -1.38, "largest_move_of_a_slab_atom_Å": 0.19, "wavenumbers_cm-1": "430i 164 200 224 266 341 382 411 434 461 504 533 537 637 740 754 786 833 871 923 964 1042 1120 1141 1209 1217 1310 1334 1398 2869 3022 3035 3070", "structure_Å": "O1 0.00 0.00 1.51; C2 0.52 -1.21 2.14; H3 0.13 -1.22 3.18; C4 0.00 -2.35 1.30; C5 1.34 -3.86 1.19; C6 2.43 -3.61 2.08; H7 2.82 -4.41 2.72; C8 2.89 -2.25 2.30; H9 3.83 -2.13 2.83; C10 2.05 -1.11 2.14; H11 2.39 -0.19 2.65; Ru(s) 0.94 0.19 -0.31; Ru(s) -1.67 0.16 0.14; Ru(s) 0.98 -2.55 -0.41; Ru(s) -1.61 -2.59 0.17; Ru(s) 0.95 -5.26 -0.21; Ru(s) 3.25 -3.90 0.05; Ru(s) 3.18 -1.14 0.16"}}, "run_times": ["a search for a fragment's poses with the learned potential PET-MAD (67 atoms): 507 s on 16 vCPUs (AMD EPYC).", "a search for a step's saddles with the learned potential PET-MAD (67 atoms): 621 s on 16 vCPUs (Intel Xeon).", "rev-vdW-DF2 search for a saddle and its ends in our DFT code, with the learned potential PET-MAD choosing the steps, 2 runs (67 atoms): 272 to 612 s each on 16 vCPUs (AMD EPYC).", "rev-vdW-DF2 relaxation of a slab in our DFT code (56 atoms): 27 s on 16 vCPUs (AMD EPYC).", "rev-vdW-DF2 single point on a slab in our DFT code, with a search for lower electronic states, 3 runs (56 to 67 atoms): 19 to 386 s each on 16 vCPUs (AMD EPYC, Intel Xeon).", "r²SCAN+rVV10 single point on a slab in our DFT code, with a search for lower electronic states, 2 runs (56 to 67 atoms): 107 to 215 s each on 16 vCPUs (AMD EPYC).", "optB88-vdW single point on a slab in our DFT code, with a search for lower electronic states, 2 runs (56 to 67 atoms): 68 to 135 s each on 16 vCPUs (Intel Xeon).", "RPBE single point on a slab in our DFT code, with a search for lower electronic states, 2 runs (56 to 67 atoms): 29 to 40 s each on 16 vCPUs (AMD EPYC).", "searches for saddles and their ends with a learned potential, and not DFT (67 atoms): 22 s on one shared H100.", "rev-vdW-DF2 force constants of an adsorbate by finite differences in our DFT code, 2 runs (67 atoms): 340 to 430 s each on 16 vCPUs (AMD EPYC)."]}